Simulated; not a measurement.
{"formula": "Zr3Ni4Sb2As2", "space_group": "I-42m", "property": "band gap", "method": {"name": "HSE06, without phonons or spin–orbit coupling, but for the values that name the coupling", "program": "dft", "known_error": "In our tests on eight compounds of Cr, Fe, Co or Ni without moments, HSE06's gap was always wider than the measured one, by 0.5 to 2.3 eV, about as much as it lay above plain r²SCAN's."}, "notes": ["HSE06's band edges were sought on its k-mesh, at points where the ground state's bands lie at or near their edges, and where its own levels pointed to a narrower gap. So a place that symmetry doesn't fix is usually taken from those bands, and is only rough.", "The change that spin–orbit coupling makes to the gap is from HSE06 made self-consistent with it.", "Coordinates of k are in the reciprocal axes of the conventional cell."], "values": {"band_gap_eV": 0.77, "gap_type": "indirect", "valence_top_at": "Γ", "conduction_bottom_at": "zone-boundary point k = (0, 0, 1)", "least_direct_gap_eV": 1.36, "least_direct_gap_at": "near k = (0.02, 0, 0.37)", "band_gap_with_spin_orbit_eV": 0.74, "least_direct_gap_with_spin_orbit_eV": 1.31}, "structure": {"cell": {"a": 5.995, "c": 11.486}, "sites": [["Zr", "2a", 0, 0, 0], ["Zr", "4d", 0, 0.5, 0.25], ["Ni", "8i", 0.2433, 0.2433, 0.1225], ["Sb", "4e", 0, 0, 0.2653], ["As", "4c", 0, 0.5, 0]], "relaxed_in": "r²SCAN", "starting_structure": "a calculated one from the Open Quantum Materials Database"}, "ground_state": {"method": "r²SCAN", "program": "dft", "energy_above_hull_meV_per_atom": 70, "band_gap_eV": 0.6, "band_gap_with_spin_orbit_eV": 0.59, "magnetic_order": "none"}, "run_times": {"this_property": ["HSE06 single point with band energies, 2 runs (11 atoms): 11 s (16 k-points, bands at 1 k-point) and 37 s (75 k-points, bands at 9 k-points) on 16 vCPUs (AMD EPYC).", "HSE06+SOC single point with band energies (11 atoms, 16 k-points, bands at 1 k-point): 89 s on 16 vCPUs (AMD EPYC).", "Together these used 37 vCPU-minutes."]}}